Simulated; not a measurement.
{"series": "Loss of thd from M(thd)2 as a radical, in the gas", "what_changes": "the central atom, M", "about": "These values are gathered from the members' own records, and the series may have further members that aren't given here. A pair of members is compared in the methods that have both. The methods disagree on it if two put it in opposite orders, each by more than any stated margin, and it's otherwise too close to tell if one is within that margin. Signs are counted likewise. A percentage is null where the mean size is within the margin. Agreement between methods doesn't show that they're right.", "quantities": [{"quantity": "the reaction's enthalpy at 298 K, in kJ/mol", "methods_and_checks": [{"for": ["Mg(thd)2", "Ca(thd)2", "Sr(thd)2", "Ba(thd)2", "Zn(thd)2", "Ge(thd)2", "Sn(thd)2"], "about": "Single points, in Gaussian bases, on PBE0-D3(BJ) structures, with shared vibrational and spin–orbit terms. CCSD(T) is in a triple-zeta basis, with MP2's correction to quadruple zeta. A member may never have been made. The check that follows covers only the members that are marked as within it. On 36 measured main-group bond enthalpies (nearly all to H, halogens or alkyls, and none of them to Ga or In), ωB97M-V is off by a mean of 10 kJ/mol (3.1%), and passes the marks that were set beforehand."}, {"for": ["Mn(thd)2", "Fe(thd)2", "Ru(thd)2", "Co(thd)2", "Ni(thd)2", "Pd(thd)2", "Pt(thd)2", "Cu(thd)2"], "about": "Single points, in Gaussian bases, on PBE0-D3(BJ) structures, with shared vibrational and spin–orbit terms. CCSD(T) is in a triple-zeta basis, with MP2's correction to quadruple zeta. A member may never have been made. The check that follows covers only the members that are marked as within it. On 30 measured transition metals' bond enthalpies (nearly all to F, Cl or methyl, and none of them to Zr or Hf), ωB97M-V is off by a mean of 18 kJ/mol (4.8%), and passes the marks that were set beforehand."}], "members": [{"member": "Mg(thd)2", "ωB97M-V": 542.8, "PBE0-D3(BJ)": 519.1, "r²SCAN-D4": 521.4, "ωB97M(2)": 526.6}, {"member": "Ca(thd)2", "ωB97M-V": 528.4, "PBE0-D3(BJ)": 509.9, "r²SCAN-D4": 512.1, "ωB97M(2)": 515.7}, {"member": "Sr(thd)2", "ωB97M-V": 502.3, "PBE0-D3(BJ)": 483.8, "r²SCAN-D4": 484.0, "ωB97M(2)": 491.4}, {"member": "Ba(thd)2", "ωB97M-V": 487.6, "PBE0-D3(BJ)": 468.3, "r²SCAN-D4": 466.3, "ωB97M(2)": 476.4}, {"member": "Mn(thd)2", "ωB97M-V": 459.4, "PBE0-D3(BJ)": 441.1, "r²SCAN-D4": 435.8, "ωB97M(2)": 448.9}, {"member": "Fe(thd)2", "note": "In ωB97M-V the broken-symmetry quartet (a mixture of spins, with ⟨S²⟩ = 4.07 in ωB97M-V) of Fe(thd) is only 1 kJ/mol higher, which is too little to be sure of its spin.", "ωB97M-V": 485.9, "PBE0-D3(BJ)": 474.6, "r²SCAN-D4": 486.1, "ωB97M(2)": 480.8}, {"member": "Ru(thd)2", "note": "In ωB97M-V the quartet of Ru(thd) is only 13 kJ/mol higher, which is too little to be sure of its spin.", "ωB97M-V": 446.1, "PBE0-D3(BJ)": 458.2, "r²SCAN-D4": 480.4, "ωB97M(2)": 463.6}, {"member": "Co(thd)2", "ωB97M-V": 454.2, "PBE0-D3(BJ)": 456.0, "r²SCAN-D4": 445.2, "ωB97M(2)": 438.7}, {"member": "Ni(thd)2", "note": "In ωB97M-V, Ni(thd)2 is a mixture of spins (⟨S²⟩ is 0.17, against 0.00 for a pure singlet), and its energy isn't corrected for that. In ωB97M-V the triplet of Ni(thd)2 is only 10 kJ/mol higher, which is too little to be sure of its spin. ", "ωB97M-V": 384.6, "PBE0-D3(BJ)": 380.5, "r²SCAN-D4": 414.5, "ωB97M(2)": 396.9}, {"member": "Pd(thd)2", "ωB97M-V": 341.7, "PBE0-D3(BJ)": 351.5, "r²SCAN-D4": 382.5, "ωB97M(2)": 377.8}, {"member": "Pt(thd)2", "ωB97M-V": 470.2, "PBE0-D3(BJ)": 477.2, "r²SCAN-D4": 491.1, "ωB97M(2)": 500.3}, {"member": "Cu(thd)2", "ωB97M-V": 313.9, "PBE0-D3(BJ)": 324.8, "r²SCAN-D4": 349.1, "ωB97M(2)": 294.8}, {"member": "Zn(thd)2", "ωB97M-V": 426.0, "PBE0-D3(BJ)": 415.0, "r²SCAN-D4": 414.9, "ωB97M(2)": 431.3}, {"member": "Ge(thd)2", "ωB97M-V": 369.7, "PBE0-D3(BJ)": 349.2, "r²SCAN-D4": 348.8, "ωB97M(2)": 370.0}, {"member": "Sn(thd)2", "ωB97M-V": 374.2, "PBE0-D3(BJ)": 357.0, "r²SCAN-D4": 361.2, "ωB97M(2)": 377.9}], "agreement": {"margin": 4.0, "all methods": {"on_each_member's_sign": {"agree": 15, "disagree": 0}, "on_each_pair's_order": {"agree": 91, "disagree": 9, "too_close_to_tell": 5}}, "PBE0-D3(BJ) against ωB97M-V": {"on_each_member's_sign": {"agree": 15, "disagree": 0}, "on_each_pair's_order": {"agree": 98, "disagree": 3, "too_close_to_tell": 4}, "mean_difference": -8.05, "mean_absolute_difference_as_percent_of_the_mean_size": 3.1, "mean_absolute_difference_in_changes_between_members_as_percent_of_their_mean_size": 18.4}, "r²SCAN-D4 against ωB97M-V": {"on_each_member's_sign": {"agree": 15, "disagree": 0}, "on_each_pair's_order": {"agree": 91, "disagree": 9, "too_close_to_tell": 5}, "mean_difference": 0.427, "mean_absolute_difference_as_percent_of_the_mean_size": 4.8, "mean_absolute_difference_in_changes_between_members_as_percent_of_their_mean_size": 33.6}, "ωB97M(2) against ωB97M-V": {"on_each_member's_sign": {"agree": 15, "disagree": 0}, "on_each_pair's_order": {"agree": 97, "disagree": 6, "too_close_to_tell": 2}, "mean_difference": 0.273, "mean_absolute_difference_as_percent_of_the_mean_size": 3.1, "mean_absolute_difference_in_changes_between_members_as_percent_of_their_mean_size": 24.0}}}]}